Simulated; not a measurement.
{"material": "AlN with Sc on 8.33% of the cation sites, stress-free", "series": ["AlN with n Sc on cation sites, in a cell of 48 formula units, stress-free: the number n changes", "AlN with 4 X on cation sites, in a cell of 48 formula units, stress-free: the element X changes"], "method": "Plane-wave PAW DFT in our DFT code, with static nuclei, in a neutral periodic cell of 48 formula units, Al44Sc4N48. Structures were searched with the learned potential PET-MAD, which also proposed the steps, and relaxed on r²SCAN+rVV10's forces at the k-point (¼, ¼, ¼). Values in r²SCAN, PBEsol and LDA are each relaxed again in that functional, on its own lattice, and HSE06's are single points on the r²SCAN+rVV10 structures. Energies, gaps and charges are taken on four k-points that include Γ, after a search for lower electronic states, which also tries spin in the main method, and in the others if the gap is narrow. A gap is between the last filled and the first empty level there, a defect's included. The smooth cutoff is centred at 570 eV, or 510 eV in HSE06. The cell's size and c/a are free, and it keeps its hexagonal or cubic shape. The cations are in one fixed quasi-random arrangement. Coordinations are Hoppe's effective ones, with their weighted bond lengths. The layered structure is the wurtzite's own cell, relaxed with each column's mean buckling held at zero, so it needn't be a minimum. Rock salt and zinc blende have a quasi-random arrangement of their own. Two cells' levels are lined up by the mean electrostatic potential at their N atoms. There is no vibrational, surface or interface energy.", "known_errors": ["The checks against measurements give mean differences, for r²SCAN+rVV10 unless another method is named. Our marks were set beforehand. A value's is in brackets, and changes between compositions or stresses have to be within 50% of their size, with 80% going the right way.", "The lattice constant a, against AlScN and GaScN films: 0.8% off on 13 values (mark 1%); the changes are 31% off; 9 of 9 go the right way. This met our marks.", "The ratio c/a, against AlScN, AlBN, GaScN and ZnMgO films: 0.9% off on 20 values (mark 1.5%); the changes are 33% off; 12 of 12 go the right way. This met our marks.", "The HSE06 gap, against AlScN, AlBN, AlYN and ZnMgO films: 12% off on 13 values (mark 10%); the changes are 39% off; 7 of 8 go the right way. This missed our marks.", "The dopant's share past which rock salt is lower than wurtzite, against where it first appears in films: 33% off on 4 values (mark 25%). This missed our marks. It's 49% against 35 to 40% in AlScN, 37% against 58% in ZnMgO, and 19% against 30% in AlCrN.", "Other dopants weren't checked, nor the effects of vacancies or strain.", "VASP's r²SCAN+rVV10 differs by 1% on 7 energies (of 339 meV per formula unit on average).", "In undoped crystals, on 33 energies (of 350 meV per formula unit on average), the differences from the RPA are 3% for r²SCAN+rVV10, 5% for r²SCAN, 9% for PBEsol, 6% for LDA and 4% for HSE06.", "A doped cell's stress-free phases are searched twice, the second time harder. So a lower form may remain.", "Another quasi-random arrangement of the dopants changed 36 energies between phases by 5% on average, and 27 meV per formula unit at most."], "energy_over_the_wurtzite_phase_meV_per_formula_unit": {"layered hexagonal (held flat)": {"r²SCAN+rVV10": 173.9, "r²SCAN": 184.2, "PBEsol": 138.6, "LDA": 132.9, "HSE06": 172.2, "methods_agree_on_the_sign": "yes"}, "rock salt": {"r²SCAN+rVV10": 250.6, "r²SCAN": 293.2, "PBEsol": 159.8, "LDA": 142.9, "HSE06": 244.3, "methods_agree_on_the_sign": "yes"}, "zinc blende": {"r²SCAN+rVV10": 60.4, "r²SCAN": 60.5, "PBEsol": 56.0, "LDA": 57.0, "HSE06": 64.8, "methods_agree_on_the_sign": "yes"}}, "lowest_of_these": {"r²SCAN+rVV10": "wurtzite", "r²SCAN": "wurtzite", "PBEsol": "wurtzite", "LDA": "wurtzite", "HSE06": "wurtzite"}, "changes": {"from": "AlN, stress-free", "the layered hexagonal (held flat) phase's energy over the wurtzite phase's, in meV per formula unit": {"r²SCAN+rVV10": -43.5, "r²SCAN": -43.2, "PBEsol": -46.1, "LDA": -48.3, "HSE06": -43.7, "methods_agree_on_the_sign": "yes"}, "the rock salt phase's energy over the wurtzite phase's, in meV per formula unit": {"r²SCAN+rVV10": -50.3, "r²SCAN": -49.0, "PBEsol": -48.9, "LDA": -51.1, "HSE06": -46.1, "methods_agree_on_the_sign": "yes"}, "the zinc blende phase's energy over the wurtzite phase's, in meV per formula unit": {"r²SCAN+rVV10": 12.5, "r²SCAN": 12.2, "PBEsol": 11.5, "LDA": 11.9, "HSE06": 12.5, "methods_agree_on_the_sign": "yes"}, "the wurtzite phase's gap, in eV": {"r²SCAN+rVV10": -0.22, "r²SCAN": -0.21, "PBEsol": -0.1, "LDA": -0.31, "HSE06": -0.15, "methods_agree_on_the_sign": "yes"}, "the wurtzite phase's last filled and first empty levels, in eV": {"HSE06": [-0.04, -0.19]}}, "phases": {"wurtzite": {"search": "PET-MAD relaxed 51 starts, of which 51 kept this phase, and r²SCAN+rVV10 refined 2.", "r²SCAN+rVV10": {"a_A": 3.142, "c_A": 4.987, "c_over_a": 1.587, "mean_u": 0.3842, "least_and_most_buckling_of_a_column_A": [0.48, 0.61], "volume_per_cation_site_A3": 21.31, "by_element": {"Al": {"coordination": 4.0, "bond_A": 1.894, "bader_charge_e": 2.5}, "Sc": {"coordination": 4.0, "bond_A": 2.055, "bader_charge_e": 1.89}, "N": {"coordination": 3.9, "bond_A": 1.902, "bader_charge_e": -2.45}}}, "r²SCAN": {"a_A": 3.145, "c_A": 4.995}, "PBEsol": {"a_A": 3.15, "c_A": 4.993}, "LDA": {"a_A": 3.125, "c_A": 4.952}, "gap_eV": {"r²SCAN+rVV10": 4.67, "r²SCAN": 4.69, "PBEsol": 4.01, "LDA": 4.11, "HSE06": 5.48}}, "layered hexagonal (held flat)": {"r²SCAN+rVV10": {"a_A": 3.326, "c_A": 4.168, "c_over_a": 1.253, "mean_u": 0.5, "least_and_most_buckling_of_a_column_A": [0.0, 0.0], "volume_per_cation_site_A3": 19.97, "by_element": {"Al": {"coordination": 4.7, "bond_A": 1.953, "bader_charge_e": 2.52}, "Sc": {"coordination": 4.9, "bond_A": 2.088, "bader_charge_e": 1.88}, "N": {"coordination": 4.7, "bond_A": 1.961, "bader_charge_e": -2.47}}}, "r²SCAN": {"a_A": 3.329, "c_A": 4.174}, "PBEsol": {"a_A": 3.336, "c_A": 4.17}, "LDA": {"a_A": 3.311, "c_A": 4.13}, "gap_eV": {"r²SCAN+rVV10": 3.23, "r²SCAN": 3.24, "PBEsol": 2.79, "LDA": 2.77, "HSE06": 4.17}, "last_filled_and_first_empty_levels'_shifts_from_the_wurtzite_phase_eV": {"HSE06": [1.25, -0.06]}}, "rock salt": {"search": "PET-MAD relaxed 51 starts, of which 51 kept this phase, and r²SCAN+rVV10 refined 2.", "r²SCAN+rVV10": {"a_A": 4.081, "volume_per_cation_site_A3": 16.99, "by_element": {"Al": {"coordination": 6.0, "bond_A": 2.03, "bader_charge_e": 2.54}, "Sc": {"coordination": 6.0, "bond_A": 2.13, "bader_charge_e": 1.89}, "N": {"coordination": 5.9, "bond_A": 2.037, "bader_charge_e": -2.49}}}, "r²SCAN": {"a_A": 4.086}, "PBEsol": {"a_A": 4.089}, "LDA": {"a_A": 4.055}, "gap_eV": {"r²SCAN+rVV10": 3.15, "r²SCAN": 3.16, "PBEsol": 2.62, "LDA": 2.58, "HSE06": 4.03}, "last_filled_and_first_empty_levels'_shifts_from_the_wurtzite_phase_eV": {"HSE06": [0.99, -0.46]}}, "zinc blende": {"search": "PET-MAD relaxed 51 starts, of which 51 kept this phase, and r²SCAN+rVV10 refined 2.", "r²SCAN+rVV10": {"a_A": 4.407, "volume_per_cation_site_A3": 21.4, "by_element": {"Al": {"coordination": 4.0, "bond_A": 1.896, "bader_charge_e": 2.49}, "Sc": {"coordination": 4.0, "bond_A": 2.052, "bader_charge_e": 1.87}, "N": {"coordination": 3.9, "bond_A": 1.904, "bader_charge_e": -2.44}}}, "r²SCAN": {"a_A": 4.412}, "PBEsol": {"a_A": 4.416}, "LDA": {"a_A": 4.381}, "gap_eV": {"r²SCAN+rVV10": 3.77, "r²SCAN": 3.81, "PBEsol": 3.16, "LDA": 3.19, "HSE06": 4.49}, "last_filled_and_first_empty_levels'_shifts_from_the_wurtzite_phase_eV": {"HSE06": [-0.24, -1.23]}}}, "r²SCAN+rVV10_structure_of_the_wurtzite_phase": {"cell_A": [[9.425, 0.0, 0.0], [0.0, 10.883, 0.0], [0.0, 0.0, 9.974]], "fractional_positions": {"Al": "0.9994 0.0014 0.0003; 0.1656 0.2501 0.9996; 0.0009 0.1666 0.2508; 0.1608 0.4153 0.2480; 0.9959 0.9997 0.5010; 0.1622 0.2511 0.5008; 0.9998 0.1670 0.7501; 0.1635 0.4176 0.7528; 0.9989 0.5005 0.0000; 0.1651 0.7497 0.0003; 0.0021 0.6669 0.2507; 0.1617 0.9158 0.2473; 0.9954 0.4988 0.5013; 0.1615 0.7523 0.5009; 0.0003 0.6661 0.7500; 0.1641 0.9167 0.7540; 0.3326 0.0001 0.0023; 0.5004 0.2479 0.0031; 0.3310 0.1702 0.2482; 0.5040 0.4109 0.2501; 0.5044 0.2462 0.4979; 0.3317 0.1632 0.7527; 0.3322 0.5009 0.0060; 0.4972 0.7518 0.9970; 0.3302 0.6736 0.2488; 0.5015 0.9187 0.2476; 0.5039 0.7522 0.5039; 0.3295 0.6699 0.7517; 0.5006 0.9173 0.7531; 0.6680 0.0001 0.0000; 0.8340 0.2492 0.0004; 0.6687 0.1647 0.2500; 0.8355 0.4124 0.2506; 0.6718 0.9984 0.5006; 0.8335 0.2490 0.5000; 0.6684 0.1623 0.7502; 0.8371 0.4158 0.7512; 0.6685 0.4969 0.0006; 0.8375 0.7523 0.9984; 0.8367 0.9196 0.2503; 0.6745 0.4997 0.5021; 0.8347 0.7506 0.5031; 0.6702 0.6692 0.7521; 0.8351 0.9172 0.7510", "Sc": "0.3325 0.9997 0.4928; 0.4997 0.4149 0.7462; 0.3303 0.5022 0.4861; 0.6670 0.6675 0.2438", "N": "0.0001 0.0032 0.1898; 0.1648 0.2506 0.1891; 0.9989 0.1647 0.4423; 0.1490 0.4109 0.4358; 0.0000 0.0011 0.6923; 0.1669 0.2505 0.6931; 0.0000 0.1670 0.9405; 0.1664 0.4172 0.9448; 0.9976 0.5011 0.1900; 0.1644 0.7499 0.1896; 0.9986 0.6643 0.4427; 0.1502 0.9123 0.4359; 0.9998 0.4997 0.6924; 0.1641 0.7526 0.6923; 0.0005 0.6659 0.9400; 0.1655 0.9166 0.9450; 0.3312 0.0017 0.1972; 0.5007 0.2457 0.1926; 0.3314 0.1815 0.4366; 0.5164 0.4106 0.4429; 0.3312 0.9971 0.7015; 0.5000 0.2338 0.6872; 0.3328 0.1668 0.9441; 0.4981 0.4159 0.9540; 0.3334 0.5008 0.2028; 0.4874 0.7577 0.1841; 0.3332 0.6856 0.4380; 0.5157 0.9122 0.4367; 0.3201 0.5072 0.6932; 0.5000 0.7503 0.6961; 0.3316 0.6664 0.9428; 0.5004 0.9186 0.9431; 0.6688 0.9997 0.1899; 0.8351 0.2474 0.1914; 0.6699 0.1631 0.4406; 0.8343 0.4143 0.4412; 0.6685 0.9970 0.6921; 0.8328 0.2494 0.6915; 0.6671 0.1666 0.9415; 0.8346 0.4151 0.9412; 0.6693 0.4865 0.1886; 0.8475 0.7578 0.1871; 0.6683 0.6659 0.4521; 0.8342 0.9154 0.4416; 0.6806 0.5060 0.6916; 0.8359 0.7521 0.6942; 0.6676 0.6668 0.9471; 0.8341 0.9181 0.9407"}}, "run_times": ["one phase's search with PET-MAD, and its r²SCAN+rVV10 relaxations in our DFT code, 3 runs (96 atoms): 147 to 167 s each on 4 vCPUs (AMD EPYC).", "one phase's search with PET-MAD, and its r²SCAN+rVV10 relaxations in our DFT code, 3 runs (96 atoms): 102 to 113 s each on 8 vCPUs (AMD EPYC).", "one route's r²SCAN+rVV10 relaxations and elastic bands in our DFT code, with starts and steps from PET-MAD (96 atoms): 633 s on 4 vCPUs (AMD EPYC).", "r²SCAN+rVV10 single points in our DFT code, with a search for lower electronic states and Bader charges (96 atoms): 313 s on 16 vCPUs (AMD EPYC).", "the phases, bands and saddle relaxed again in r²SCAN, in our DFT code, with steps from PET-MAD (96 atoms): 335 s on 8 vCPUs (AMD EPYC).", "r²SCAN single points in our DFT code, with a search for lower electronic states (96 atoms): 101 s on 16 vCPUs (AMD EPYC).", "the phases, bands and saddle relaxed again in PBEsol, in our DFT code, with steps from PET-MAD (96 atoms): 250 s on 8 vCPUs (AMD EPYC).", "PBEsol single points in our DFT code, with a search for lower electronic states (96 atoms): 37 s on 16 vCPUs (AMD EPYC).", "the phases, bands and saddle relaxed again in LDA, in our DFT code, with steps from PET-MAD (96 atoms): 360 s on 8 vCPUs (AMD EPYC).", "LDA single points in our DFT code, with a search for lower electronic states (96 atoms): 37 s on 16 vCPUs (AMD EPYC).", "HSE06 single points in our DFT code, with a search for lower electronic states (96 atoms): 33 s on one H200."]}